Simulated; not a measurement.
{"step": "Rh(chd)* + O* → Rh(cyclo[CH2CHCHCHCHCH])* + OH*", "abbreviations": {"chd": "1,3-cyclohexadiene, C6H8"}, "face": "Rh(211)", "about": "Part of a network of reactions for the thermal atomic layer deposition of Rh on itself. The slab was cut from the crystal at rev-vdW-DF2's lattice (a = 3.811 Å), and is 8.4 Å thick, with its lowest 50% of atoms held. It has (111) terraces three atoms wide, between (100) steps. In rev-vdW-DF2's tests of this slab with Cl, CO and an adatom, a finer k-mesh than the energies' moved an energy of adsorption by up to 0.02 eV (1.3%), a wider cell (where the site was the same) by 0.006 eV (0.4%), and more held layers by 0.03 eV (1.7%), where the percentages are of those energies' mean size. The clean slab has no moment in rev-vdW-DF2, but r²SCAN+rVV10 has a magnetic state that is 2 meV an atom lower, which isn't used.", "method": "Plane-wave PAW DFT in our DFT code. rev-vdW-DF2 made the structures and vibrations, from starts that learned potentials proposed, and r²SCAN+rVV10, optB88-vdW and RPBE are single points on those structures. optB88-vdW is close kin to rev-vdW-DF2, so their agreement shows little, and RPBE has no dispersion, so it binds large fragments too weakly. A star marks what is adsorbed. Each fragment is alone in its cell on a clean face, where a film that grows is crowded and rough. Energies are electronic, with no zero-point energy unless they say so. The slab is Rh72, with its lowest 36 atoms held, in a cell of 1.07 nm² by 27.5 Å, with a dipole correction. Its k-mesh is 2×2 shifted for structures and 3×3 for energies, which are extrapolated from a Gaussian smearing of 0.2 eV. Each energy had a search for lower electronic states. rev-vdW-DF2's also tested for a magnet, and the other methods have spin only where it found one. Wavenumbers are with the slab held still, so by the reduced mass the stretch of a bond to one of its atoms is too low, by up to about half where that atom is much the lighter. Reactants and products are each at their lowest found, and apart, from runs that aren't among those timed here. Atoms count as bonded within 1.22 times the sum of their covalent radii plus 0.1 Å, and hollows of different stacking aren't told apart.", "search": "The learned potential PET-MAD began 18 scans and 40 guesses with the bonds half made, and refined the lowest, which it also tried at 24 other places. Another learned potential climbed from 32 copies of the lowest tops. DFT tried 3 of the lowest paths, and a lower one may exist. Moves between sites and conformers are taken to be faster than the step. One calculator jumped between all these structures, which is the likely cause of any warning on its trajectory's energy.", "known_errors": ["Against 15 barriers of small molecules on Ru, Rh, Ir and NiAl, derived from measurements (three are those of functionals that match molecular beams, one of them RPBE), the mean absolute error was 0.41 eV (46% of the mean size) in rev-vdW-DF2, 0.50 (55%) in r²SCAN+rVV10, 0.35 (39%) in optB88-vdW and 0.16 (18%) in RPBE. On average rev-vdW-DF2 put the 7 from the gas 0.56 eV (77%) too low, the 5 splittings on the surface 0.29 eV (31%) too low and the 3 recombinations 0.28 eV (22%) too high. In rev-vdW-DF2, 29 differences between them of over 0.2 eV (0.87 on average) were 58% off, and 86% had the right sign. So rev-vdW-DF2 missed our pass mark (0.2 eV and 25%, with differences under 50% off and 85% right in sign). RPBE met it. Trends between faces are barely tested. No measured case had a halogen, a precursor or a large ligand, or was on Mo or a silicide.", "In all 26 whole reactions that were checked against tabulated enthalpies (of metal halides, carbonyls and RuO₄), all four methods put the way from the gaseous precursor to the film too far uphill, by a mean 1.6 to 1.9 eV a molecule (47% to 57% of the mean size). Their spread doesn't show this error, and how it's shared among the steps is unknown.", "A random 162 steps were searched again on PET-MAD alone, about three times as hard and from another seed. In rev-vdW-DF2 its top was over 0.1 eV lower (about 14% of a typical barrier) in 24, and that much higher in 11. Only 10 of the lower ones were converged saddles that lead to the products, and those were at most 0.5 eV lower.", "As a test of the program alone, VASP made r²SCAN+rVV10 single points on the same structures for 1099 steps of smaller fragments without spin. Its barriers differed from our DFT code's by a mean 0.004 eV (0.6% of their mean size), and by at most 0.03."], "outcome": "The top is a saddle that was converged on DFT's forces, with a negative curvature along its mode. DFT relaxations from its two sides gave the structures before and after it. Those could stop at 0.05 eV/Å, so either may be a shelf and no true minimum.", "top_above_the_reactants_eV": {"rev-vdW-DF2": 1.28, "r²SCAN+rVV10": 1.4, "optB88-vdW": 1.26, "RPBE": 1.08, "range": "0.32 eV, 25% of their mean size (0.14 eV without RPBE)"}, "reaction_energy_eV": {"rev-vdW-DF2": -0.56, "r²SCAN+rVV10": -0.69, "optB88-vdW": -0.49, "RPBE": -0.45, "range": "0.24 eV, 44% of their mean size (0.20 eV without RPBE)", "signs": "agree"}, "rates": {"about": "By transition-state theory, at kT/h over the highest in free energy of the top and the two sides, with no tunnelling, diffusion or count of equivalent paths. Where two fragments meet, a constant is per site, and is to be multiplied by both coverages. The adsorbate's atoms vibrate harmonically on a rigid slab, with imaginary modes and those under 50 cm⁻¹ raised to that, which understates the entropy of what is loosely bound.", "°C": [200, 300, 400], "forward": {"rev-vdW-DF2_zero_point_change_to_the_top_eV": -0.09, "rev-vdW-DF2_prefactor_over_the_top_at_300_°C_per_s": "2.1e+13", "log10_rate_constant_per_s": {"rev-vdW-DF2": [0.6, 2.9, 4.5], "r²SCAN+rVV10": [-0.6, 1.9, 3.6], "optB88-vdW": [0.8, 3.0, 4.6], "RPBE": [2.8, 4.7, 6.0], "range": [3.4, 2.8, 2.4], "range_without_RPBE": [1.4, 1.1, 1.0]}}, "backward": {"rev-vdW-DF2_zero_point_change_to_the_top_eV": -0.12, "rev-vdW-DF2_prefactor_over_the_top_at_300_°C_per_s": "2.5e+13", "log10_rate_constant_per_s": {"rev-vdW-DF2": [-4.9, -1.7, 0.6], "r²SCAN+rVV10": [-7.5, -3.8, -1.3], "optB88-vdW": [-4.0, -0.9, 1.2], "RPBE": [-1.7, 1.0, 2.9], "range": [5.8, 4.8, 4.2], "range_without_RPBE": [3.5, 2.9, 2.5]}}}, "in_rev-vdW-DF2": {"apart": {"Rh(chd)*": "Rh to 5 Rh; C to 1 Rh (×2)", "O*": "O to 2 Rh", "Rh(cyclo[CH2CHCHCHCHCH])*": "Rh to 5 Rh; C to 1 Rh (×4)", "OH*": "O to 2 Rh"}, "along_the_path": {"before": {"eV_against_the_top_on_the_structures_mesh": -0.89, "parting_C8–H9_Å": 1.1, "forming_H9–O16_Å": 2.6, "bonded": "Rh to 5 Rh; O to 2 Rh"}, "top": {"eV_against_the_top_on_the_structures_mesh": 0.0, "parting_C8–H9_Å": 1.34, "forming_H9–O16_Å": 1.26, "bonded": "Rh to 5 Rh; O to 2 Rh"}, "after": {"eV_against_the_top_on_the_structures_mesh": -0.56, "parting_C8–H9_Å": 2.15, "forming_H9–O16_Å": 0.98, "bonded": "Rh to 5 Rh; O to 2 Rh"}}, "at_the_top": {"bonds_to_the_slab_Å": {"Rh1–Rh(s)": [2.6, 2.62, 2.66, 2.71, 2.73], "O16–Rh(s)": [1.98, 1.98]}, "own_bonds_Å": {"Rh1–C2": 2.1, "Rh1–C4": 2.21, "C2–C4": 1.44, "C4–C6": 1.42, "C6–C8": 1.42, "C8–H9": 1.34, "C8–C11": 1.51, "Rh1–C14": 2.2, "C2–C14": 1.42, "C11–C14": 1.51, "H9–O16": 1.26}, "bader_charge_e": -0.37, "bader_charges_e": {"Rh1": 0.16, "C2": -0.08, "C4": -0.08, "C6": -0.03, "C8": -0.12, "C11": 0.04, "C14": -0.07, "O16": -0.84}, "work_function_eV": {"clean": 5.15, "with_it": 4.39}, "d_band_centre_of_the_bonded_atoms_when_clean_eV": -1.71, "largest_move_of_a_slab_atom_Å": 0.08, "wavenumbers_cm-1": "1417i 45 70 87 98 125 138 152 208 289 320 349 355 423 536 539 564 629 738 806 824 847 881 909 936 957 968 979 1069 1108 1128 1165 1210 1273 1279 1309 1372 1392 1413 1424 1478 2842 2869 2960 3046 3049 3077 3088", "structure_Å": "Rh1 0.00 0.00 0.85; C2 -0.11 -0.63 2.86; H3 -0.69 -1.54 3.03; C4 -0.74 0.66 2.84; H5 -1.82 0.75 2.92; C6 0.07 1.82 2.90; H7 -0.45 2.79 2.91; C8 1.47 1.81 3.08; H9 2.04 2.63 2.19; H10 1.82 2.50 3.87; C11 2.18 0.48 2.99; H12 3.05 0.55 2.30; H13 2.62 0.19 3.97; C14 1.28 -0.64 2.53; H15 1.76 -1.61 2.37; O16 2.73 3.44 1.51; Rh(s) 1.08 -0.78 -1.38; Rh(s) -1.04 0.95 -1.35; Rh(s) 1.38 1.75 -0.71; Rh(s) -2.45 -0.79 0.02; Rh(s) -0.35 -2.50 0.02; Rh(s) 3.81 2.59 0.08; Rh(s) 1.71 4.32 0.07"}}, "doubts": ["Some of these results are doubtful; see the notes after them."], "notes_on_the_results": {"doubts": ["Rh(cyclo[CH2CHCHCHCHCH])* has a ring that lies on the slab, and holds its Rh by only one carbon, so it's well on the way to splitting."]}, "run_times": ["a search for a fragment's poses with the learned potential PET-MAD (87 atoms): 686 s on 16 vCPUs (Intel Xeon).", "a search for a step's saddles with the learned potential PET-MAD (88 atoms): 2,216 s on 16 vCPUs (AMD EPYC).", "rev-vdW-DF2 search for a saddle and its ends in our DFT code, with the learned potential PET-MAD choosing the steps (88 atoms): 3,180 s on 16 vCPUs (Intel Xeon).", "rev-vdW-DF2 relaxation of a slab in our DFT code (72 atoms): 34 s on 16 vCPUs (AMD EPYC).", "rev-vdW-DF2 single point on a slab in our DFT code, with a search for lower electronic states, 3 runs (72 to 88 atoms): 21 to 441 s each on 16 vCPUs (AMD EPYC).", "r²SCAN+rVV10 single point on a slab in our DFT code, with a search for lower electronic states, 2 runs (72 to 88 atoms): 139 to 913 s each on 16 vCPUs (AMD EPYC, Intel Xeon).", "optB88-vdW single point on a slab in our DFT code, with a search for lower electronic states, 2 runs (72 to 88 atoms): 38 to 88 s each on 16 vCPUs (AMD EPYC).", "RPBE single point on a slab in our DFT code, with a search for lower electronic states, 2 runs (72 to 88 atoms): 29 to 71 s each on 16 vCPUs (AMD EPYC, Intel Xeon).", "searches for saddles and their ends with a learned potential, and not DFT (88 atoms): 14 s on one shared H100.", "rev-vdW-DF2 force constants of an adsorbate by finite differences in our DFT code, 3 runs (88 atoms): 504 to 659 s each on 16 vCPUs (AMD EPYC)."]}